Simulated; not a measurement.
{"material": "amorphous La₀.₇Ca₀.₃O₁.₃₅ on GaN", "family": "amorphous insulators on GaN and silicon carbide", "design": {"channel": "GaN", "host": "La", "guest": "Ca", "share": 0.3, "nitrogen": 0}, "what": "one cell of amorphous La₀.₇Ca₀.₃O₁.₃₅", "formula": "Ca12La28O54", "method": "Quenched from the melt with the learned potential PET-MAD, which also gave the vibrations, and relaxed with its cell in r²SCAN (our DFT code). The gap with vibrations is from one snapshot, so its difference from the gap at rest is noisy. A gap is at Γ. It passes over one filled level for every 20 anions, and up to as many empty ones that are spread over fewer than ten atoms. The optical permittivity is from r²SCAN in VASP.", "check_against_measurements": {"summary": "Barriers for holes were compared with 18 photoemission values from three groups, mostly of simple oxides on GaN. A change of insulator within one group's values was 0.63 eV off, against 1.03 eV for predicting no change, but among the metal oxides alone it was hardly better than predicting no change. Barriers for electrons failed the same check (1.6 eV off, no better than no change), and oxynitrides, the interface's own dipole and the other properties are unchecked.", "properties": {"barrier for holes": {"bar": "missed, with an error in a change of 0.63 eV, where 0.5 was allowed and predicting no change gives 1.03", "least_change_taken_as_resolved": "0.65 eV"}}, "failed": {"barrier for electrons": "an error in a change of 1.63 eV, against a bar of 0.50 and 1.60 for predicting no change"}}, "known_limit": "Against 12 measured cases on GaN and SiC, ten of this method's conduction edges were within about 0.8 eV, as often high as low. MgO's was about 3 eV too low, and that of an oxide of Al and Ti 1.5 eV too high. So a change in the barrier for electrons between insulators was no better than predicting none.", "caveats": ["By our own rule, a cell is partly crystallised if its cations' strongest Bragg peak is over half a perfect crystal's. Glassy ones have 0.15 to 0.4 of it, and some lie between.", "The hybrid's gaps of these glasses can miss those of real films by about 2 eV either way. Silica's is 9.9 eV against a measured 8.9 (Afanas'ev and Stesmans, 2000), and MgO's barriers on GaN are 2.3 eV for holes and 0.1 for electrons, against a measured 1.2 and 2.8 (Supardan and colleagues, 2019)."], "quench_ps": 14.1, "partly_crystallised": false, "density_g_cm3": 5.026, "optical_permittivity_zz": 3.802, "gap_ev": {"r2scan": 3.071, "hse06": 4.018, "dielectric_dependent_pbe0": 4.854, "dielectric_dependent_pbe0_with_vibrations": 4.702}, "cations": {"Ca": {"anions_around": 5.083, "median_bond_angstrom": 2.335}, "La": {"anions_around": 5.786, "median_bond_angstrom": 2.426}}, "largest_force_left_ev_angstrom": 0.045, "structure_from_learned_potential": {"lattice_angstrom": [[12.029, 0.0, 0.0], [0.0, 12.029, 0.0], [0.0, 0.0, 12.029]], "sites_fractional": [["Ca", 0.5447, 0.5376, 0.9337], ["O", 0.9165, 0.3, 0.4074], ["La", 0.8478, 0.4574, 0.5158], ["Ca", 0.6202, 0.4945, 0.2103], ["O", 0.4609, 0.3362, 0.5515], ["Ca", 0.7111, 0.9896, 0.2585], ["Ca", 0.8316, 0.2151, 0.2548], ["O", 0.8372, 0.9051, 0.1226], ["O", 0.6828, 0.2875, 0.6167], ["La", 0.8637, 0.4868, 0.0535], ["O", 0.5216, 0.6534, 0.2418], ["O", 0.0317, 0.6185, 0.7237], ["O", 0.9124, 0.3607, 0.9137], ["La", 0.0182, 0.9678, 0.1693], ["O", 0.0252, 0.8257, 0.3293], ["La", 0.7724, 0.3176, 0.7931], ["O", 0.6915, 0.1365, 0.3882], ["Ca", 0.8472, 0.6619, 0.7422], ["O", 0.4303, 0.1003, 0.478], ["O", 0.4491, 0.1703, 0.2431], ["O", 0.0203, 0.565, 0.1672], ["La", 0.5199, 0.1196, 0.0595], ["O", 0.8304, 0.6633, 0.4666], ["La", 0.1458, 0.5818, 0.57], ["La", 0.2808, 0.2914, 0.5721], ["La", 0.0607, 0.4071, 0.295], ["O", 0.7622, 0.5013, 0.6934], ["La", 0.3594, 0.019, 0.309], ["O", 0.4665, 0.395, 0.2684], ["O", 0.1989, 0.9769, 0.4252], ["O", 0.9336, 0.3249, 0.6687], ["La", 0.7492, 0.7593, 0.0283], ["O", 0.4007, 0.8551, 0.4283], ["O", 0.1555, 0.9799, 0.7668], ["La", 0.5395, 0.9002, 0.8326], ["O", 0.7061, 0.1332, 0.1326], ["O", 0.3659, 0.5248, 0.9855], ["O", 0.6719, 0.4695, 0.4201], ["La", 0.3192, 0.3719, 0.8766], ["La", 0.5778, 0.4729, 0.6203], ["O", 0.5571, 0.6591, 0.5646], ["La", 0.8976, 0.879, 0.4811], ["Ca", 0.2716, 0.0902, 0.8858], ["O", 0.1426, 0.2402, 0.8453], ["O", 0.2222, 0.4406, 0.6867], ["Ca", 0.0753, 0.8097, 0.7335], ["O", 0.6155, 0.1487, 0.8909], ["O", 0.6755, 0.4606, 0.0378], ["La", 0.5365, 0.193, 0.7197], ["O", 0.3509, 0.1622, 0.727], ["O", 0.7132, 0.8732, 0.4163], ["O", 0.9017, 0.8271, 0.6688], ["La", 0.0295, 0.1367, 0.7276], ["O", 0.2755, 0.7449, 0.1919], ["O", 0.1551, 0.1476, 0.5786], ["O", 0.2029, 0.2981, 0.3878], ["O", 0.6275, 0.0166, 0.6731], ["La", 0.5575, 0.9564, 0.511], ["O", 0.1424, 0.4398, 0.9614], ["La", 0.4535, 0.7878, 0.1208], ["O", 0.9878, 0.0847, 0.0271], ["O", 0.8576, 0.6457, 0.9302], ["O", 0.8488, 0.1345, 0.8016], ["O", 0.7685, 0.6301, 0.1978], ["La", 0.1966, 0.5856, 0.0694], ["La", 0.8, 0.0659, 0.9804], ["O", 0.9188, 0.0448, 0.5712], ["Ca", 0.3906, 0.7318, 0.5741], ["La", 0.2145, 0.7877, 0.3765], ["O", 0.0191, 0.537, 0.43], ["Ca", 0.7994, 0.9739, 0.7219], ["O", 0.193, 0.109, 0.2277], ["Ca", 0.3743, 0.5519, 0.3033], ["Ca", 0.8112, 0.1859, 0.5239], ["La", 0.2744, 0.9882, 0.6097], ["O", 0.4203, 0.9748, 0.9594], ["La", 0.547, 0.2629, 0.3943], ["O", 0.9258, 0.0561, 0.3028], ["O", 0.1918, 0.7787, 0.5907], ["O", 0.233, 0.4703, 0.2105], ["O", 0.3515, 0.2306, 0.0083], ["O", 0.5264, 0.9452, 0.1951], ["La", 0.926, 0.6664, 0.2952], ["O", 0.4348, 0.8855, 0.6706], ["O", 0.5597, 0.7358, 0.9598], ["O", 0.9464, 0.3305, 0.1594], ["La", 0.3102, 0.2906, 0.1963], ["La", 0.0847, 0.1344, 0.4009], ["Ca", 0.0455, 0.2613, 0.0111], ["O", 0.5138, 0.4006, 0.7965], ["La", 0.0468, 0.4321, 0.7929], ["O", 0.7327, 0.9014, 0.8861], ["O", 0.2922, 0.618, 0.4538], ["La", 0.6494, 0.6811, 0.4011]]}, "structure_after_r2scan": {"lattice_angstrom": [[12.044, -0.146, -0.511], [-0.146, 12.066, 0.361], [-0.511, 0.361, 11.933]], "sites_fractional": [["Ca", 0.5327, 0.5405, 0.964], ["O", 0.9156, 0.297, 0.4031], ["La", 0.8636, 0.4434, 0.5124], ["Ca", 0.635, 0.5396, 0.2304], ["O", 0.4292, 0.4182, 0.5006], ["Ca", 0.7664, 0.9335, 0.2333], ["Ca", 0.8169, 0.2088, 0.2441], ["O", 0.8564, 0.8872, 0.0864], ["O", 0.6377, 0.2776, 0.6091], ["La", 0.8904, 0.4682, 0.0316], ["O", 0.5194, 0.6676, 0.2987], ["O", 0.0437, 0.601, 0.7293], ["O", 0.9049, 0.3295, 0.906], ["La", 0.0288, 0.9786, 0.1548], ["O", 0.0279, 0.8169, 0.3143], ["La", 0.7658, 0.3033, 0.7744], ["O", 0.6871, 0.1701, 0.3778], ["Ca", 0.8561, 0.6424, 0.7291], ["O", 0.4144, 0.1573, 0.4991], ["O", 0.4569, 0.1754, 0.2508], ["O", 0.0193, 0.5588, 0.166], ["La", 0.5286, 0.0996, 0.0781], ["O", 0.8708, 0.6652, 0.4842], ["La", 0.1554, 0.5983, 0.5796], ["La", 0.2834, 0.2882, 0.5657], ["La", 0.0713, 0.393, 0.2933], ["O", 0.7678, 0.4825, 0.6816], ["La", 0.2954, 0.1007, 0.3277], ["O", 0.4906, 0.4218, 0.2501], ["O", 0.162, 0.9906, 0.422], ["O", 0.9185, 0.3016, 0.6654], ["La", 0.755, 0.7291, 0.0172], ["O", 0.3928, 0.9093, 0.3941], ["O", 0.1529, 0.967, 0.7903], ["La", 0.5106, 0.8831, 0.8712], ["O", 0.7228, 0.1106, 0.1079], ["O", 0.3592, 0.4796, 0.0053], ["O", 0.6896, 0.4798, 0.4181], ["La", 0.3444, 0.3558, 0.8471], ["La", 0.5711, 0.4898, 0.6286], ["O", 0.5843, 0.6819, 0.5913], ["La", 0.9421, 0.8631, 0.4979], ["Ca", 0.2742, 0.088, 0.9078], ["O", 0.1452, 0.235, 0.86], ["O", 0.22, 0.4335, 0.685], ["Ca", 0.0702, 0.7923, 0.7663], ["O", 0.5814, 0.0673, 0.8836], ["O", 0.7024, 0.5203, 0.0608], ["La", 0.5238, 0.1226, 0.6835], ["O", 0.358, 0.1916, 0.7403], ["O", 0.7455, 0.884, 0.4208], ["O", 0.9057, 0.8192, 0.6849], ["La", 0.0142, 0.1137, 0.756], ["O", 0.2657, 0.7404, 0.1894], ["O", 0.1427, 0.1479, 0.6071], ["O", 0.1935, 0.2539, 0.386], ["O", 0.6353, 0.0191, 0.5827], ["La", 0.5755, 0.0098, 0.3954], ["O", 0.1026, 0.4412, 0.9833], ["La", 0.4524, 0.7997, 0.1603], ["O", 0.9816, 0.0707, 0.9757], ["O", 0.8722, 0.6368, 0.9179], ["O", 0.8062, 0.1064, 0.7605], ["O", 0.7571, 0.699, 0.2339], ["La", 0.1935, 0.5803, 0.0792], ["La", 0.7874, 0.035, 0.9524], ["O", 0.9247, 0.04, 0.5704], ["Ca", 0.4398, 0.7894, 0.5577], ["La", 0.2233, 0.8073, 0.3617], ["O", 0.0418, 0.5187, 0.4331], ["Ca", 0.7628, 0.9286, 0.6944], ["O", 0.171, 0.1219, 0.1611], ["Ca", 0.3842, 0.5473, 0.3531], ["Ca", 0.7791, 0.1578, 0.5519], ["La", 0.2385, 0.9798, 0.6231], ["O", 0.4057, 0.9535, 0.0068], ["La", 0.551, 0.3022, 0.4044], ["O", 0.9224, 0.05, 0.2806], ["O", 0.1393, 0.8017, 0.5936], ["O", 0.245, 0.4694, 0.2301], ["O", 0.3854, 0.2266, 0.9966], ["O", 0.5762, 0.9406, 0.2107], ["La", 0.9363, 0.6574, 0.2961], ["O", 0.418, 0.9152, 0.6909], ["O", 0.5398, 0.7248, 0.004], ["O", 0.9494, 0.3161, 0.1597], ["La", 0.3537, 0.3343, 0.1492], ["La", 0.0293, 0.1379, 0.4369], ["Ca", 0.0544, 0.2384, 0.0277], ["O", 0.5139, 0.4448, 0.8053], ["La", 0.0553, 0.4077, 0.7963], ["O", 0.7052, 0.8649, 0.8669], ["O", 0.3074, 0.6685, 0.4789], ["La", 0.6811, 0.701, 0.4264]]}, "run_times": ["r²SCAN and HSE06 on the channel's crystal in our DFT code (4 atoms): 11 s on 16 vCPUs (Intel Xeon).", "melt, quench and vibrations of the glass with PET-MAD, 6 runs (94 atoms): 1,163 to 2,725 s each on 4 vCPUs (AMD EPYC, Intel Xeon).", "r²SCAN relaxation of the glass in our DFT code, 6 runs (94 atoms): 136 to 873 s each on 16 vCPUs (AMD EPYC, Intel Xeon).", "levels of the glass in our DFT code, once with HSE06 and twice with dielectric-dependent PBE0, 6 runs (94 atoms): 455 to 808 s each on 16 vCPUs (AMD EPYC, Intel Xeon).", "melt and quench of the insulator on the channel with PET-MAD, 10 runs (278 atoms): 1,250 to 2,015 s each on 16 vCPUs (AMD EPYC).", "r²SCAN relaxation of the stack in our DFT code, 10 runs (368 atoms): 431 to 1,624 s each on 16 vCPUs (AMD EPYC, Intel Xeon)."]}